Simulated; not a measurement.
{"formula": "CsLiAc2S4", "space_group": "Cmcm", "property": "relaxed structure and formation energy", "method": {"name": "r²SCAN+rVV10", "program": "dft", "known_error": "On compounds with a large volume per atom in our tests, it missed measured formation enthalpies by 0.06 eV per atom and volumes by 1.7% on average."}, "notes": ["A learned potential took the relaxation's first steps, and DFT finished it. No distortion of lower symmetry was looked for, except any that an order of spins or orbitals brings, so the crystal may be unstable against one.", "The values with spin–orbit coupling rest on a further run, with no atom moved. All the others leave it out.", "The hull is built from a list of measured and predicted phases of these elements, in the same method. Most of those were relaxed by a learned potential and then loosely by DFT, which in a few left the potential's cell as it was.", "A label such as S1 counts that element's sites, in the structure's order.", "The formation energy is relative to bcc Cs, bcc Li, fcc Ac and orthorhombic S₈.", "Our list of phases has no other structure of this formula, so none was compared.", "Actinium has no stable isotope, so this crystal is radioactive.", "The gap in r²SCAN+rVV10 is typically 20 to 30% too narrow, by our tests."], "values": {"formation_energy_eV_per_atom": -2.173, "energy_above_hull_meV_per_atom": 9, "cohesive_energy_eV_per_atom": 4.97, "band_gap_eV": 2.5, "gap_is_direct": false, "least_direct_gap_eV": 2.54, "density_g_per_cm3": 4.99, "volume_Å3_per_atom": 30.06, "magnetic_order": "none", "formation_energy_with_spin_orbit_eV_per_atom": -2.17, "band_gap_with_spin_orbit_eV": 2.5, "least_direct_gap_with_spin_orbit_eV": 2.54, "dimensions_of_bonding": 3, "is_polar": false, "nearest_neighbours_Å": {"Li–S": 2.45, "Ac–S": 2.92, "Cs–S": 3.57}, "neighbours": {"Cs": "8 S (2 at 3.57, 4 at 3.65 and 2 at 4.02 Å) and 3 Li (2 at 3.98 and 1 at 4.06 Å) [1 more S at 4.56 Å]", "Li": "4 S (2 at 2.45 and 2 at 2.52 Å) [LiS₄ tetrahedron, angles 105 to 121°]", "Ac": "6 S at 2.92 to 3.08 Å [AcS₆ octahedron, angles 83 to 97°]", "S1": "4 Ac at 3.08 Å and 2 Cs at 4.02 Å", "S2": "2 Li at 2.52 Å (121° apart), 2 Ac at 2.92 Å and 2 Cs at 3.57 Å", "S3": "1 Li at 2.45 Å, 3 Ac (2 at 2.96 and 1 at 2.97 Å) and 2 Cs at 3.65 Å"}, "shortest_distances_of_other_pairs_Å": {"Li–Ac": 3.63}, "lowest_mixture_of_other_formulas": [{"formula": "CsAcS2", "space_group": "P6_3/mmc", "share_of_atoms": 0.5, "formation_energy_eV_per_atom": -2.192, "structure_is_by_analogy": true}, {"formula": "LiAcS2", "space_group": "P2_1/c", "share_of_atoms": 0.5, "formation_energy_eV_per_atom": -2.171, "structure_is_from": "Alexandria"}], "energy_above_that_mixture_meV_per_atom": 9}, "structure": {"cell": {"a": 4.385, "b": 14.768, "c": 14.851}, "sites": [["Cs", "4c", 0, 0.1045, 0.25], ["Li", "4c", 0, 0.8295, 0.25], ["Ac", "8f", 0, 0.3664, 0.0588], ["S", "4a", 0, 0, 0], ["S", "4c", 0, 0.4136, 0.25], ["S", "8f", 0, 0.2577, 0.6098]], "relaxed_in": "r²SCAN+rVV10", "before_relaxation": {"source": "a calculated one from the Alexandria database", "space_group": "Cmcm", "cell": {"a": 4.414, "b": 14.899, "c": 14.952}, "sites": [["Cs", "4c", 0, 0.1042, 0.25], ["Li", "4c", 0, 0.8293, 0.25], ["Ac", "8f", 0, 0.3664, 0.0588], ["S", "4a", 0, 0, 0], ["S", "4c", 0, 0.4118, 0.25], ["S", "8f", 0, 0.2561, 0.608]]}}, "notes_on_the_results": {"notes": ["Through its 4 S, Li shares edges with 4 Ac, and corners with 2 Li (Li–S–Li 121°) and 2 Ac. Through its 6 S, Ac shares edges with 2 Li and 5 Ac, and corners with 1 Li and 3 Ac (Ac–S–Ac 152 to 180°). That count leaves out Cs.", "No moments survive from a start with parallel spins.", "The band gap is indirect, from a point near k = (0, 1, 0.39) to the zone-boundary point k = (0, 1, 0). At their nearest, the two edges' k-points lie 0.16 Å⁻¹ apart. The least direct gap lies at a point near k = (0, 1, 0.22). Here k is in the reciprocal axes of the conventional cell."]}, "run_times": {"relaxation_and_ground_state": ["The learned potential PET-MAD, first guess at the structure, which DFT may not use (16 atoms): 9 s on 4 vCPUs (AMD EPYC).", "r²SCAN+rVV10 single point, 2 runs (16 atoms): 43 s (12 k-points) and 2.9 min (24 k-points, spin-polarised) on 4 vCPUs (Intel Xeon).", "r²SCAN+rVV10 single point (16 atoms, 80 k-points): 13 s on 16 vCPUs (Intel Xeon).", "r²SCAN+rVV10 relaxation (16 atoms, 24 k-points, 5 steps): 60 s on 16 vCPUs (Intel Xeon).", "r²SCAN+rVV10 single point with band energies, 2 runs (16 atoms, 24 k-points): 17 s (bands at 20 k-points) and 26 s (bands at 60 k-points) on 16 vCPUs (Intel Xeon).", "r²SCAN+rVV10 single point with band energies (16 atoms, 24 k-points, bands at 9 k-points): 72 s on 4 vCPUs (Intel Xeon).", "r²SCAN+rVV10+SOC single point with band energies (16 atoms, 12 k-points, bands at 13 k-points): 77 s on 16 vCPUs (Intel Xeon).", "Together these used 71 vCPU-minutes."]}}